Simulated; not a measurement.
{"formula": "CoP", "space_group": "Pnma", "property": "relaxed structure and ground state", "method": {"name": "LDA", "program": "dft", "in_general": "The crystal is relaxed with density functional theory in a plane-wave PAW code, using LDA, the local density approximation, with spin. DFT starts from a learned potential's guess (PET-MAD or PET-OMat) where that lies near the starting structure, and from the starting structure too where the guess goes far. A few collinear magnetic orders are tried wherever a moment survives, and the relaxation keeps the starting symmetry unless such an order lowers it. All this is at 0 K, for perfectly ordered crystals, without zero-point energy, spin–orbit coupling, a Hubbard U or long-range dispersion forces.", "caveats": ["Its PAW files were made for PBE, and in tests two programs' LDA formation energies typically differed by 0.01 eV per atom, and by 0.02 in oxides."]}, "values": {"volume_Å3_per_atom": 10.81, "density_g_per_cm3": 6.9, "formation_energy_eV_per_atom": -0.778, "band_gap_eV": 0.0, "magnetic_order": "none"}, "structure": {"cell": {"a": 4.963, "b": 3.213, "c": 5.426}, "sites": [["Co", "4c", 0.0018, 0.25, 0.1954], ["P", "4c", 0.1908, 0.25, 0.583]], "relaxed_in": "LDA", "starting_structure": "a measured one from the Crystallography Open Database", "before_relaxation": {"space_group": "Pnma", "cell": {"a": 5.076, "b": 3.281, "c": 5.599}, "sites": [["Co", "4c", 0.005, 0.25, 0.2], ["P", "4c", 0.19, 0.25, 0.57]]}}, "measured": ["Measured at an unlisted temperature: a = 5.076 Å, b = 3.281 Å and c = 5.599 Å (Wyckoff, Crystal Structures, volume 1, 1963; COD 9008928). The relaxed volume is 7.2% smaller. In the measured cell, the relaxed fractional coordinates put every atom within 0.08 Å of its measured place."], "notes_on_the_results": {"notes": ["Relaxed CoP: space group Pnma, 8 atoms in the primitive cell, 10.81 Å³ per atom, 6.90 g/cm³", "Neighbours: Co has 6 P (1 at 2.16, 2 at 2.22 and 3 at 2.30 Å) and 4 Co (2 at 2.55 and 2 at 2.66 Å) [CoP₆ octahedron, angles 71 to 107°]. P has 6 Co (1 at 2.16, 2 at 2.22 and 3 at 2.30 Å).", "Formation energy: −0.778 eV per atom, from ferromagnetic hcp Co (space group P6_3/mmc) and black P (space group Cmce; measured enthalpies usually start from red P or else from white P, which lies higher).", "Magnetism: no moments. No lower state came from starting with parallel or opposed spins.", "Band gap (LDA): none, so it is a metal. The density of states at the Fermi level, averaged over about 0.1 eV, is 0.48 per eV per atom."]}, "run_times": {"this_calculation": ["LDA single point, 10 runs (8 atoms): from 4 s (400 k-points, light settings) to 17 s (400 k-points, spin-polarised, light settings) on 4 vCPUs, summing to 99 s.", "LDA single point, 2 runs (16 atoms, spin-polarised, light settings): 5 s (200 k-points) and 6 s (192 k-points) on 16 vCPUs (AMD EPYC).", "LDA relaxation (8 atoms, 432 k-points, 6 steps): 10 s on 4 vCPUs (AMD EPYC).", "LDA single point with band energies (8 atoms, 480 k-points, bands at 415 k-points): 19 s on 4 vCPUs (Intel Xeon).", "Together these used 11 vCPU-minutes."]}}